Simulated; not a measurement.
{"material": "amorphous SiO₂/largely crystalline HfO₂ with an oxide layer of 50% Nd and 50% Sc", "family": "dipole layers between amorphous silica and largely crystalline hafnia", "design": {"dopant": "Sc", "codopant": "Nd", "share": 50}, "added_cations_1e14_per_cm2": {"Nd": 3.63, "Sc": 3.63}, "method": "Learned potentials made this structure. NEP89 quenched the two films, and PET-MAD relaxed them, and then, with every mass set to 25 u, melted the middle of the stack at 5000 K, held it at 3200 K for 4.5 ps, cooled it to 1400 K in 9 ps and then to 100 K, and relaxed it. r²SCAN in our DFT code at 500 eV (PAW, Γ point, dipole correction) then relaxed it for up to 12 steps, towards 0.12 eV/Å. Atoms tagged 0 stayed where the potentials put them, and those tagged 2 moved as one body. The undoped stacks' and crystalline oxides' values were calculated beforehand in our DFT code, with the same PAW files. A threshold shift is the vacuum step of a blank, which is the same stack with a layer of HfO₂, less this stack's. The learned potential is poor for open 4f shells, so it melted La in place of Nd, and only the DFT relaxation tells the two apart. There Nd is trivalent, with its 4f electrons held in the core, so their levels are left out of the gap.", "check_against_measurements": "This method missed its check: for six elements, differences between mean shifts were 0.32 V off, where 0.25 was allowed and predicting no change gives 0.44. That supports a large change's direction, and not its size. The other quantities are unchecked. No measured shift was compared for Nd. Measured with Sc alone, in other stacks: −0.05 V for a whole film of its oxide, with fixed charge taken out (Adachi et al., ECS Transactions 11(4), 157, 2007).", "limits": "There is no silicon channel, gate metal or fixed charge, and the layer was put at the interface by hand. The potentials have no explicit long-range electrostatics. PET-MAD's energies favour large dipoles more than r²SCAN's do, so it probably exaggerates differences between layers. The slab's free faces can set its gap. The melt's height is fixed by an assumed volume for each oxide, which the added thickness mostly repeats.", "note": "This is one small glass. Its step scatters from glass to glass by 0.6 to 1.2 V, depending on the layer, so only the mean of many is a prediction. A state's shares are as our DFT code divides it among the atoms, and another division would give other shares.", "caution": "Some of these results are doubtful; see the notes after them.", "zero_of_the_shifts": "The blank only adds HfO₂ to HfO₂, which should shift nothing, yet its vacuum step lies 0.26 ± 0.05 V from that of the stack with no layer, for an unknown cause. So the zero of these shifts is unsure by about that much, and those from the blank were mostly more negative than the measured ones.", "threshold_shift_of_all_cells_V": {"mean": -0.433, "standard_error": 0.063, "cells": 128, "mean_from_the_stack_with_no_layer": -0.168}, "r2SCAN": {"vacuum_step_hafnia_less_silica_eV": -1.077, "slab_gap_eV": 4.157, "highest_filled_state_shares": {"Si": 0.0, "O": 0.95, "Hf": 0.04, "Nd": 0.0, "Sc": 0.0}, "lowest_empty_state_shares": {"Si": 0.0, "O": 0.43, "Hf": 0.57, "Nd": 0.0, "Sc": 0.0}, "threshold_shift_V": -0.396, "largest_force_left_eV_per_angstrom": 0.117, "dopants": {"Nd": {"effective_coordination_number": 5.96, "oxygen_bond_angstrom": 2.45, "share_of_its_oxygens_on_Si": 0.45, "share_of_its_oxygens_on_Hf": 0.59}, "Sc": {"effective_coordination_number": 4.77, "oxygen_bond_angstrom": 2.094, "share_of_its_oxygens_on_Si": 0.5, "share_of_its_oxygens_on_Hf": 0.5}}, "Si_O_Si_bridges": 41, "oxygens_on_one_Si": 14, "O_O_bonds": 0}, "structure_from_the_learned_potentials": {"cell_angstrom": [10.5, 10.5, 29.0], "elements": "Si Si O O O O O Si O O Si O O O Si O O O Si O O Si Si O O O O Si O O O O Si O Si O Si O Si O O O O O Si O Si Si Si O O Si Si O O O O O O Si O O O O O Si O Si Si O Si O O O O Hf O Hf Hf Hf O O O O O O Hf Hf Hf O O O Hf Hf Hf O O O O O Hf O O O O Hf Hf O O Hf O Hf O O O Hf Hf O O O Hf Hf O O Hf O Hf Hf O Hf O Hf O O O O O O O O O O O O Nd Sc Sc Nd O O Sc Sc O O O O O O O O Nd O Nd O", "tags": "00011101010000001100100100011011000111101101111110000000010110110001011022212212211211211212211211212222111122221212121212111122212211111111222211111111111111111111", "positions_angstrom": [[7.484, 8.54, 6.186], [7.099, 0.85, 6.174], [1.597, 6.34, 5.843], [5.386, 0.555, 12.16], [4.973, 4.23, 12.1], [8.132, 9.843, 11.53], [4.735, 9.194, 8.852], [1.409, 7.992, 11.153], [6.748, 2.186, 5.308], [10.003, 1.155, 11.124], [2.865, 2.581, 6.311], [6.34, 3.605, 7.418], [8.898, 7.745, 6.232], [1.711, 3.65, 5.874], [1.023, 4.974, 6.485], [5.766, 0.5, 7.074], [7.528, 0.626, 14.005], [7.543, 4.753, 12.047], [5.43, 6.338, 5.949], [4.28, 2.982, 5.67], [6.598, 2.55, 10.854], [6.027, 9.98, 8.324], [9.657, 0.68, 8.004], [9.622, 4.478, 13.573], [5.428, 6.012, 7.564], [2.886, 7.628, 7.8], [1.308, 4.886, 8.087], [1.073, 9.707, 16.926], [1.058, 6.558, 10.464], [9.919, 5.189, 6.293], [6.553, 0.279, 9.622], [8.053, 6.559, 14.036], [6.574, 5.019, 8.201], [10.076, 2.051, 8.799], [5.82, 3.424, 5.877], [1.728, 1.981, 10.127], [5.785, 1.158, 10.761], [1.349, 0.497, 17.824], [0.299, 3.351, 13.464], [6.456, 7.503, 5.52], [4.329, 1.45, 9.962], [10.285, 4.29, 9.931], [7.07, 8.876, 7.734], [1.806, 7.954, 12.717], [6.309, 4.114, 11.212], [6.316, 4.882, 9.771], [8.083, 5.0, 13.548], [7.905, 9.757, 13.161], [9.483, 10.168, 10.699], [3.097, 2.569, 7.91], [2.08, 8.963, 5.714], [1.762, 10.338, 6.544], [2.645, 7.499, 6.196], [8.332, 1.097, 7.194], [2.472, 10.2, 7.988], [7.482, 9.965, 5.374], [10.321, 6.966, 8.244], [2.544, 8.725, 10.2], [4.007, 6.961, 5.506], [0.437, 5.649, 9.251], [9.408, 9.39, 13.679], [2.395, 1.121, 5.79], [9.365, 10.015, 9.096], [0.646, 3.119, 11.911], [0.201, 0.15, 6.874], [9.241, 6.435, 7.122], [7.943, 5.784, 7.814], [0.133, 2.615, 10.345], [3.154, 8.936, 8.722], [0.189, 9.13, 11.157], [3.005, 1.845, 9.282], [5.884, 4.93, 5.222], [5.674, 4.183, 21.762], [5.676, 7.684, 21.755], [8.201, 0.69, 21.956], [1.098, 7.585, 19.459], [8.198, 7.688, 21.953], [4.417, 0.684, 23.339], [5.47, 0.492, 19.687], [9.667, 4.186, 23.351], [2.947, 7.68, 21.946], [4.886, 1.878, 15.16], [4.552, 2.681, 19.305], [0.427, 0.696, 21.758], [1.895, 2.427, 20.109], [1.672, 5.685, 20.154], [4.419, 4.182, 23.345], [8.272, 1.876, 18.552], [6.511, 7.584, 15.302], [5.707, 2.436, 23.719], [0.299, 8.448, 17.691], [0.423, 4.184, 21.768], [9.667, 7.687, 23.34], [4.045, 9.045, 17.615], [2.863, 3.937, 19.104], [3.268, 2.43, 23.774], [1.359, 9.456, 20.153], [1.0, 4.276, 18.176], [0.459, 9.438, 23.702], [6.181, 3.696, 17.458], [1.836, 9.434, 22.235], [0.425, 7.682, 21.758], [2.951, 0.687, 21.949], [3.268, 9.432, 23.76], [8.333, 4.206, 18.676], [0.557, 0.834, 19.622], [6.146, 4.191, 19.482], [6.624, 8.847, 13.592], [8.518, 5.942, 23.773], [9.671, 0.688, 23.343], [5.678, 0.694, 21.76], [1.831, 2.434, 22.248], [10.326, 1.888, 14.08], [5.707, 9.435, 23.707], [4.986, 8.953, 15.734], [7.083, 5.936, 22.245], [4.816, 2.199, 17.127], [8.199, 4.187, 21.965], [2.447, 9.031, 16.352], [3.269, 5.937, 23.771], [8.043, 4.48, 16.595], [7.086, 9.438, 22.243], [6.516, 0.955, 17.983], [7.204, 6.237, 16.678], [4.89, 7.271, 19.82], [6.963, 2.38, 20.142], [4.416, 7.681, 23.335], [1.831, 5.931, 22.247], [8.52, 9.437, 23.771], [10.22, 4.56, 19.653], [0.458, 5.938, 23.719], [7.083, 2.438, 22.25], [3.283, 3.64, 17.08], [8.678, 2.311, 16.612], [6.712, 6.083, 20.098], [2.994, 7.542, 18.663], [4.354, 5.298, 19.465], [4.093, 0.495, 17.918], [9.8, 6.555, 19.343], [5.682, 7.871, 18.12], [8.519, 2.436, 23.779], [5.707, 5.935, 23.711], [0.459, 2.434, 23.722], [2.948, 4.183, 21.962], [1.172, 0.0, 13.215], [3.173, 7.905, 14.602], [1.356, 4.768, 16.137], [8.116, 8.272, 18.508], [9.872, 5.238, 16.197], [6.948, 9.601, 20.122], [5.179, 0.071, 14.082], [9.068, 0.857, 15.254], [1.599, 3.801, 14.353], [9.276, 0.165, 18.801], [7.161, 4.201, 14.652], [4.361, 9.326, 19.79], [9.834, 2.498, 19.755], [0.248, 10.089, 15.59], [8.07, 8.661, 16.171], [3.257, 9.912, 13.848], [9.981, 7.489, 15.182], [4.757, 6.532, 14.616], [4.58, 4.233, 14.277], [1.794, 6.556, 15.39]]}, "structure_after_r2SCAN": {"cell_angstrom": [10.5, 10.5, 29.0], "elements": "Si Si O O O O O Si O O Si O O O Si O O O Si O O Si Si O O O O Si O O O O Si O Si O Si O Si O O O O O Si O Si Si Si O O Si Si O O O O O O Si O O O O O Si O Si Si O Si O O O O Hf O Hf Hf Hf O O O O O O Hf Hf Hf O O O Hf Hf Hf O O O O O Hf O O O O Hf Hf O O Hf O Hf O O O Hf Hf O O O Hf Hf O O Hf O Hf Hf O Hf O Hf O O O O O O O O O O O O Nd Sc Sc Nd O O Sc Sc O O O O O O O O Nd O Nd O", "tags": "00011101010000001100100100011011000111101101111110000000010110110001011022212212211211211212211211212222111122221212121212111122212211111111222211111111111111111111", "positions_angstrom": [[7.484, 8.54, 6.186], [7.099, 0.85, 6.174], [1.597, 6.34, 5.843], [5.498, 0.515, 12.05], [5.073, 4.262, 12.1], [8.136, 9.803, 11.408], [4.735, 9.194, 8.852], [1.422, 7.97, 11.117], [6.748, 2.186, 5.308], [10.063, 1.096, 11.083], [2.865, 2.581, 6.311], [6.34, 3.605, 7.418], [8.898, 7.745, 6.232], [1.711, 3.65, 5.874], [1.023, 4.974, 6.485], [5.766, 0.5, 7.074], [7.587, 0.607, 13.885], [7.642, 4.863, 11.915], [5.43, 6.338, 5.949], [4.28, 2.982, 5.67], [6.728, 2.587, 10.855], [6.027, 9.98, 8.324], [9.657, 0.68, 8.004], [9.579, 4.31, 13.591], [5.428, 6.012, 7.564], [2.886, 7.628, 7.8], [1.308, 4.886, 8.087], [1.317, 9.717, 16.666], [1.086, 6.529, 10.448], [9.919, 5.189, 6.293], [6.59, 0.341, 9.552], [8.296, 6.635, 13.879], [6.574, 5.019, 8.201], [10.076, 2.051, 8.799], [5.82, 3.424, 5.877], [1.751, 2.016, 10.117], [5.878, 1.224, 10.711], [1.623, 0.552, 17.482], [0.306, 3.242, 13.439], [6.456, 7.503, 5.52], [4.407, 1.614, 9.985], [10.26, 4.291, 9.9], [7.07, 8.876, 7.734], [1.804, 7.971, 12.681], [6.381, 4.146, 11.19], [6.282, 4.89, 9.751], [8.169, 5.088, 13.414], [7.948, 9.743, 13.031], [9.514, 10.13, 10.642], [3.097, 2.569, 7.91], [2.08, 8.963, 5.714], [1.762, 10.338, 6.544], [2.645, 7.499, 6.196], [8.332, 1.097, 7.194], [2.472, 10.2, 7.988], [7.482, 9.965, 5.374], [10.321, 6.966, 8.244], [2.57, 8.709, 10.2], [4.007, 6.961, 5.506], [0.427, 5.64, 9.244], [9.47, 9.432, 13.538], [2.395, 1.121, 5.79], [9.385, 9.984, 9.046], [0.607, 3.125, 11.864], [0.201, 0.15, 6.874], [9.241, 6.435, 7.122], [7.943, 5.784, 7.814], [0.133, 2.607, 10.328], [3.154, 8.936, 8.722], [0.206, 9.088, 11.09], [3.062, 1.96, 9.331], [5.884, 4.93, 5.222], [6.029, 4.28, 21.448], [6.031, 7.781, 21.441], [8.557, 0.787, 21.642], [1.412, 7.667, 19.195], [8.554, 7.785, 21.639], [4.773, 0.78, 23.025], [5.803, 0.595, 19.398], [10.022, 4.283, 23.037], [3.303, 7.777, 21.632], [5.042, 2.024, 14.953], [4.877, 2.825, 19.049], [0.782, 0.793, 21.444], [2.235, 2.514, 19.798], [2.005, 5.762, 19.85], [4.774, 4.278, 23.031], [8.601, 1.96, 18.278], [6.678, 7.758, 15.281], [6.062, 2.532, 23.405], [0.53, 8.484, 17.458], [0.778, 4.281, 21.454], [10.023, 7.784, 23.026], [4.301, 9.192, 17.392], [3.182, 4.07, 18.833], [3.623, 2.526, 23.46], [1.711, 9.558, 19.836], [1.298, 4.327, 17.927], [0.814, 9.535, 23.388], [6.438, 3.888, 17.182], [2.191, 9.531, 21.921], [0.78, 7.779, 21.443], [3.307, 0.784, 21.635], [3.624, 9.528, 23.446], [8.633, 4.27, 18.403], [0.894, 0.929, 19.308], [6.469, 4.301, 19.2], [6.729, 8.781, 13.478], [8.873, 6.039, 23.459], [10.026, 0.784, 23.029], [6.033, 0.791, 21.446], [2.187, 2.531, 21.934], [10.418, 1.746, 13.992], [6.062, 9.532, 23.393], [5.24, 9.232, 15.561], [7.439, 6.033, 21.93], [5.117, 2.316, 16.906], [8.554, 4.284, 21.651], [2.708, 9.044, 16.17], [3.624, 6.033, 23.457], [8.334, 4.569, 16.354], [7.441, 9.535, 21.929], [6.795, 1.113, 17.693], [7.778, 6.48, 16.543], [5.251, 7.375, 19.494], [7.286, 2.467, 19.85], [4.771, 7.778, 23.02], [2.186, 6.028, 21.933], [8.875, 9.534, 23.457], [10.522, 4.635, 19.389], [0.813, 6.035, 23.405], [7.438, 2.534, 21.936], [3.609, 3.801, 16.812], [8.894, 2.388, 16.343], [7.071, 6.217, 19.762], [3.313, 7.632, 18.433], [4.691, 5.424, 19.19], [4.362, 0.641, 17.727], [10.104, 6.63, 19.103], [5.974, 7.955, 17.715], [8.875, 2.533, 23.464], [6.062, 6.032, 23.397], [0.814, 2.53, 23.408], [3.303, 4.28, 21.648], [1.185, -0.021, 13.066], [3.301, 7.974, 14.417], [1.572, 4.849, 15.922], [8.444, 8.279, 18.249], [10.152, 5.328, 16.008], [7.288, 9.675, 19.793], [5.233, 0.168, 13.977], [9.112, 0.621, 15.176], [1.618, 3.754, 14.255], [9.616, 0.258, 18.48], [7.159, 4.417, 14.535], [4.716, 9.405, 19.505], [10.166, 2.578, 19.475], [0.484, 9.966, 15.316], [8.311, 8.994, 15.987], [3.336, 9.967, 13.688], [10.127, 7.522, 15.024], [4.96, 6.69, 14.656], [4.793, 4.37, 14.28], [1.948, 6.646, 15.151]]}, "notes_on_the_results": {"known_limit": "Where our DFT code holds a lanthanide's 4f shell in the core, it uses pslibrary's PAW files with an added f projector. That projector was set by agreement with VASP, so a repeat in VASP isn't wholly independent. "}, "run_times": ["melt and quench of 2 cells with the learned potential PET-MAD, 64 runs (164 atoms): 2,202 to 6,378 s each on 4 vCPUs (AMD EPYC, Intel Xeon).", "r²SCAN relaxation in our DFT code, 128 runs (164 atoms): 132 to 704 s each on 16 vCPUs (AMD EPYC, Intel Xeon).", "HSE06 single point in our DFT code, 4 runs (164 atoms): 435 to 778 s each on 16 vCPUs (AMD EPYC)."]}